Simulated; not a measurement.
{"formula": "Ca4PS2Cl", "space_group": "I4/mmm", "property": "Bader charges", "method": {"name": "r²SCAN, with Bader's analysis of the density", "program": "our DFT code", "known_error": "In our tests on over 100 crystals, our DFT code's and VASP's mean charges of an element differed by 0.01 e in the median, and by about 0.3 e at most, in perchlorates, where our DFT code's match a calculation with all the electrons."}, "notes": ["A Bader charge is not an oxidation state: in a salt it's usually smaller, and in an alloy it also counts how the atoms share the space.", "Our own script averages the atoms' charges, and gives any maximum of the density on a bond between two like atoms of a non-metal or metalloid to those atoms.", "The remaining notes are on the crystal's structure and ground state.", "The gap in r²SCAN is typically 20 to 30% too narrow, by our tests."], "values": {"mean_charges_e": {"Ca": 1.5, "P": -2.02, "S": -1.54, "Cl": -0.89}, "mean_basin_volumes_Å3": {"Ca": 13.7, "P": 37.7, "S": 34.3, "Cl": 29.8}}, "structure": {"cell": {"a": 5.725, "c": 11.644}, "sites": [["Ca", "4c", 0, 0.5, 0], ["Ca", "4e", 0, 0, 0.2363], ["P", "2a", 0, 0, 0], ["S", "4d", 0, 0.5, 0.25], ["Cl", "2b", 0, 0, 0.5]], "relaxed_in": "r²SCAN", "starting_structure": "a calculated one from the Alexandria database"}, "ground_state": {"method": "r²SCAN", "program": "our DFT code", "energy_above_hull_meV_per_atom": 10, "magnetic_order": "none"}, "run_times": {"this_property": ["Our DFT code, r²SCAN single point with Bader charges (8 atoms, 200 k-points): 17 s on 4 vCPUs (Intel Xeon)."]}}